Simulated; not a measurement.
{"formula": "NbI5", "space_group": "P-1", "property": "relaxed structure and ground state", "method": {"name": "revPBE", "program": "dft", "in_general": "The crystal is relaxed with density functional theory in a plane-wave PAW code, using revPBE, a GGA functional, with spin. DFT starts from a learned potential's guess (PET-MAD or PET-OMat) where that lies near the starting structure, and from the starting structure too where the guess goes far. A few collinear magnetic orders are tried wherever a moment survives, and the relaxation keeps the starting symmetry unless such an order lowers it. All this is at 0 K, for perfectly ordered crystals, without zero-point energy, spin–orbit coupling, a Hubbard U or long-range dispersion forces.", "caveats": ["Spin–orbit coupling, which is left out, may narrow this gap. In our tests on 207 iodides, pooled over methods from PBE and r²SCAN to hybrids and G₀W₀, it took 0.2 eV off the gap in the median, and up to 0.5."]}, "caution": "Some of these results are doubtful; see the notes after them.", "values": {"volume_Å3_per_atom": 84.14, "density_g_per_cm3": 2.39, "formation_energy_eV_per_atom": -0.472, "band_gap_eV": 1.08, "least_direct_gap_eV": 1.08, "magnetic_order": "none"}, "structure": {"cell": {"a": 9.562, "b": 10.896, "c": 12.349, "alpha": 113.45, "beta": 82.77, "gamma": 120.74}, "sites": [["Nb", "2i", 0.119, 0.1813, 0.1908], ["I", "2i", 0.0263, 0.806, 0.6076], ["I", "2i", -0.0161, 0.6477, 0.8517], ["I", "2i", 0.1967, 0.0971, 0.9397], ["I", "2i", 0.2013, -0.0211, 0.2004], ["I", "2i", 0.4281, 0.4188, 0.2533]], "relaxed_in": "revPBE", "starting_structure": "a measured one from the Crystallography Open Database", "before_relaxation": {"space_group": "P-1", "cell": {"a": 6.977, "b": 7.591, "c": 10.322, "alpha": 109.07, "beta": 90.93, "gamma": 116.17}, "sites": [["Nb", "2i", 0.1066, 0.2243, 0.2242], ["I", "2i", 0.0781, 0.8134, 0.5585], ["I", "2i", 0.1271, 0.6116, 0.8508], ["I", "2i", 0.2483, 0.1893, 0.9545], ["I", "2i", 0.3154, 0.0051, 0.2512], ["I", "2i", 0.4618, 0.5921, 0.3364]]}}, "measured": ["The calculation began from the structure of COD 7221145 (Zeitschrift für Naturforschung B 35, 12, 1980)."], "notes_on_the_results": {"notes": ["Relaxed NbI₅: space group P-1, 12 atoms in the primitive cell, 84.14 Å³ per atom, 2.39 g/cm³", "Neighbours: Nb has 6 I (2 at 2.68, 2 at 2.74 and 2 at 2.98 Å) [NbI₆ octahedron, uneven bonds, angles 77 to 106°]. I1 has 1 Nb at 2.68 Å. I2 has 1 Nb at 2.74 Å. I3 has 2 Nb at 2.98 Å (103° apart). I4 has 1 Nb at 2.74 Å. I5 has 1 Nb at 2.68 Å.", "The strongest bonds, judged by their lengths, form separate Nb₂I₁₀ groups, and the shortest contact between those is I–I at 5.76 Å.", "DFT ends in this structure from a learned potential's guess, which lay near the starting structure.", "Formation energy: −0.472 eV per atom, from bcc Nb (space group Im-3m) and solid I₂ (space group Cmce).", "Magnetism: no moments survive from a start with parallel spins.", "Band gap (revPBE): 1.08 eV, direct, at the zone-boundary point k = (0, 0.5, 0). Spin–orbit coupling, which is left out, may narrow this gap. In our tests on 207 iodides, pooled over methods from PBE and r²SCAN to hybrids and G₀W₀, it took 0.2 eV off the gap in the median, and up to 0.5. Here k is in the reciprocal axes of the conventional cell."], "on_the_method": {"caveats": ["Its layers, chains or molecules are all but unbound in this functional, so its volume probably depends on where the relaxation stopped."]}}, "run_times": {"this_calculation": ["revPBE single point (12 atoms, 24 k-points, spin-polarised): 25 s on 4 vCPUs (AMD EPYC).", "revPBE relaxation, 3 runs (12 atoms): from 10 s (3×3×3 k-mesh, 2 steps) to 98 s (48 k-points, 23 steps) on 16 vCPUs (AMD EPYC), summing to 2.0 min.", "revPBE single point with band energies, 3 runs (12 atoms, 12 k-points): from 10 s (bands at 38 k-points) to 19 s (bands at 76 k-points) on 16 vCPUs, summing to 39 s.", "Together these used 44 vCPU-minutes."]}}